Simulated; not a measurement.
{"formula": "CaTiO3", "space_group": "Pm-3m", "property": "infrared spectrum", "method": {"name": "r²SCAN, from the harmonic vibrations at Γ and the Born charges", "program": "dft", "known_error": "In our tests of r²SCAN on 200 measured infrared and Raman lines of 41 crystals, half of the frequencies were within 1.6% and nine in ten within 7%, soft ones worst, but no intensity was compared with a measurement."}, "notes": ["By symmetry, the optical modes are 3T1u, seen in infrared spectra alone; and T2u, seen in neither.", "The lines are at their harmonic, transverse frequencies, and a negative one is imaginary. Stability away from Γ wasn't calculated. Intensities are areas, averaged over directions and for a mole of the formula as it's written. A relative one has the largest as 100, and is null where symmetry forbids the line. Only the main shares of the kinetic energy are given. A line with no motion named may still stretch bonds.", "The remaining notes are on the crystal's structure and ground state.", "The gap in r²SCAN is typically 20 to 30% too narrow, by our tests."], "caution": "Some of these results are doubtful; see the notes after them.", "structure": {"cell": {"a": 3.852}, "sites": [["Ca", "1a", 0, 0, 0], ["Ti", "1b", 0.5, 0.5, 0.5], ["O", "3c", 0, 0.5, 0.5]], "relaxed_in": "r²SCAN", "starting_structure": "a calculated one from the Materials Project"}, "values": {"infrared_active_lines": 3, "strongest_line_cm-1": null, "as_calculated_for_the_unstable_structure": {"strongest_line_cm-1": null, "its_intensity_km_per_mol": null, "total_intensity_km_per_mol": 10827, "highest_polar_longitudinal_frequency_cm-1": 844, "lines": [{"frequency_cm-1": -131, "symmetry": "T1u", "relative_intensity": 100, "raman_active": false, "kinetic_energy": "O 61%, Ca 33%"}, {"frequency_cm-1": 175, "symmetry": "T2u", "relative_intensity": null, "raman_active": false, "kinetic_energy": "O 100%"}, {"frequency_cm-1": 183, "symmetry": "T1u", "relative_intensity": 31, "raman_active": false, "kinetic_energy": "Ti 59%, Ca 37%"}, {"frequency_cm-1": 589, "symmetry": "T1u", "relative_intensity": 48, "raman_active": false, "kinetic_energy": "O 99%", "motion": "stretches Ti–O"}]}}, "ground_state": {"method": "r²SCAN", "program": "dft", "energy_above_hull_meV_per_atom": 66, "magnetic_order": "none"}, "notes_on_the_results": {"notes": ["The mode at 131i cm⁻¹ would give the strongest line if its frequency were real. No line or strength counts as a value, since the structure is unstable.", "The Born charges, as means over directions and each element's atoms, are 2.53 for Ca, 7.08 for Ti and −3.20 for O.", "An imaginary frequency means that in r²SCAN the crystal would distort along that vibration. Moving the atoms along the vibration at 131i cm⁻¹ would lower the space group to P4mm, R3m or Amm2, or further, depending on how its components are combined.", "The remaining notes are on the crystal's structure and ground state.", "The crystal lies 66 meV per atom above another structure of this formula, a measured one (COD 1567488) in space group Pnma."]}, "run_times": {"this_property": ["r²SCAN DFPT Γ-point phonons, permittivity and Born charges with their ground state (5 atoms, 256 k-points, 256-point k-mesh for the field's response in a reduced basis): 41 s on 4 vCPUs (AMD EPYC)."]}}